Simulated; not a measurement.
{"formula": "InP", "space_group": "F-43m", "property": "point defect", "of": {"defect": "Zr on In's site"}, "method": {"name": "HSE06 supercell at one k-point, with the atoms relaxed from where r²SCAN+rVV10 left them after a search in PBEsol, and corrected for its size, with r²SCAN+rVV10's changes of energy in a larger supercell of 128 atoms", "program": "VASP 6.6.1, with our DFT code for the band gap and the permittivities, and pydefect 0.10.1 for the correction", "known_error": "Twenty donors' levels were 0.13 eV from measured ones on average, but the eight deeper than 0.1 eV were 0.3 off and the worst 1.2; those tests had no larger supercell and no relaxation in the hybrid."}, "notes": ["Charges from +1 to −1 were calculated, in a supercell of 54 atoms whose images lie 12.5 Å apart. There, at one mean-value k-point, away from Γ, VASP relaxed nine defect structures with PBEsol, and then, with r²SCAN+rVV10, the best at each charge that the defect held. A relaxation stops, often at its first step in the second functional, once it is predicted to gain under 4 meV more in the first or 8 meV in the second, and that gain is counted. One that runs out of steps may have up to 50 meV left. The size correction (after Kumagai and Oba) uses a static permittivity of 12.5.", "VASP then relaxed the perfect cell and four of the defect's structures in HSE06, on the same lattice but without dispersion forces. The perfect cell's atoms hardly moved. The valence-band top is the perfect cell's highest level, moved by r²SCAN's step from its k-point to the true top, and the gap of 1.4 eV is HSE06's by our DFT code.", "Where Zr has a partly filled d or f shell, its levels are less sure, since its starting structures and spins are r²SCAN's, and a hybrid too can misplace such a shell.", "A DX centre isn't ruled out, since the search has missed that deep state of charge −1 in other such donors. Only the nearest neighbours are listed, so longer bonds may be left out.", "A shallow level's depth isn't the hybrid's own, since the model takes its mass and permittivity from the study in r²SCAN."], "caution": "The crystal's structure or ground state is in some doubt; see the notes after the results.", "values": {"host_band_gap_eV": 1.42, "stable_charges": [1, 0], "further_charges_may_be_stable": true, "transition_levels": [{"charges": "+1/0", "above_valence_band_eV": 1.42, "below_conduction_band_eV": 0.0, "kind": "shallow donor"}]}, "structure": {"cell": {"a": 5.886}, "sites": [["In", "4a", 0, 0, 0], ["P", "4c", 0.25, 0.25, 0.25]], "relaxed_in": "r²SCAN+rVV10", "starting_structure": "a measured one from the Crystallography Open Database"}, "ground_state": {"method": "r²SCAN+rVV10", "program": "our DFT code", "energy_above_hull_meV_per_atom": 0, "magnetic_order": "none"}, "notes_on_the_results": {"notes": ["With r²SCAN+rVV10, VASP also relaxed the states that are stable or nearly so in a larger supercell, of 128 atoms whose images lie 16.6 Å apart, and corrected them likewise. That changed their energies by +0.02 eV at +1 and +0.03 eV at 0. HSE06 wasn't run in that cell, and its energies at those charges are given the same changes.", "As the Fermi level rises through the gap, the defect's charge goes from +1 to 0. (+1/0) is shallow: no deeper state of its electron was found, and a hydrogen-like model with a calculated band mass of 0.097 free-electron masses binds it by under 0.01 eV. No negative state was found to be stable in the gap (but no starting structure put a second electron into the first one's distortion).", "Counting from the valence-band top, the study from r²SCAN+rVV10's energies, in the same gap, has (+1/0) at 1.36 eV. That study's energy at a charge of 0 isn't plain r²SCAN's, whose self-interaction tends to spread a carrier. The trapped electron's energy is taken from its orbital, as calculated in the same structure without that carrier.", "At a charge of +1, it has 4 P at 2.53 Å, where In had 4 P at 2.55 Å.", "The defect's own relaxation in HSE06 gained 0.01 eV at +1, 0.00 eV at 0 and 0.00 eV at −1.", "The remaining notes are on the crystal's structure and ground state.", "At its size, the gap in r²SCAN+rVV10 is typically 20 to 40% too narrow, by our tests, and can be under half the real one."]}, "run_times": {"this_property": ["Our DFT code, r²SCAN single point, 2 runs (2 atoms): 2 s (6×6×6 k-mesh) and 3 s (9×9×9 k-mesh) on 4 vCPUs (Intel Xeon).", "Our DFT code, r²SCAN single point with band energies, 3 runs (2 atoms): from 4 s (7×7×7 k-mesh, bands at 4 k-points) to 7 s (6×6×6 k-mesh, bands at 45 k-points) on 4 vCPUs, summing to 17 s.", "Our DFT code, HSE06 single point with band energies (2 atoms, 7×7×7 k-mesh, bands at 2 k-points): 11 s on 16 vCPUs (AMD EPYC).", "Our DFT code, r²SCAN DFPT Γ-point phonons, permittivity and Born charges with their ground state (2 atoms, 432 k-points, 2,000-point k-mesh for the density and further k-points of its own for the field's response): 14 s on 4 vCPUs (AMD EPYC).", "pydefect, finite-size charge corrections, 19 runs: 2 to 3 s each on 4 vCPUs, summing to 39 s.", "Its runs, timed or not, include those on the perfect crystal, and the semilocal search for the defect's structures."]}}